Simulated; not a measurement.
{"material": "amorphous Sn₄₆In₃₉Ga₁₅ oxide", "family": "amorphous oxide semiconductors", "design": {"base": "Sn", "second": "Ga", "second_percent": 15, "third": "In", "third_percent": 39, "fourth": null, "fourth_percent": 0}, "nominal_atomic_percent": {"Ga": 5.49, "In": 14.29, "O": 63.37, "Sn": 16.85}, "method": "One cell of this glass, which learned potentials quenched from the melt and DFT then relaxed. One cell's values scatter about the glass's. Springs kept the hot anions from pairing. So fast a quench leaves more disorder than a real glass has, and the composition may really crystallise or unmix. VASP then calculated the cells in r²SCAN+rVV10 at one k-point, without spin. A cell counts as relaxed if no force is over 0.15 eV/Å. A learned potential proposes how the ions follow a strain or a field, and directions in which it slides are pinned. That can leave one cell's modulus a fifth too high. The moduli are Voigt's averages, an upper bound. Neighbours are counted within 1.32 times the cation's usual distance to its three nearest anions, and their means are over the cations. The mean bond length averages each kind of bond's median. The formation energy is from the elements' crystals and molecules, whose runs had their own cutoff and k-meshes, with no correction. The electrons' responses are plain r²SCAN's. The spectrum is of independent electrons on a finer mesh, with the empty bands raised by HSE06's shift. Tauc's line is fitted where α is 30,000 to 200,000 per cm, and no gap is given where it ends well below the cells' lowest transitions. The index is at 633 nm, from ε∞ in a finite field, with that spectrum's dispersion.", "check_against_measurements": {"summary": "Against measurements on dense films and bulk glasses of oxides and oxynitrides, this method's mean error, and its root-mean-square error in a change, were: density 1% low and 5% (45 cases); Young's modulus 18% low and 21% (29 cases); index 1% high and 3% (34 cases); dielectric constant κ 3% low and 37% (76 cases); Tauc gap 13% low and 23% (31 cases, and 1 with no value). Over amorphous materials of all sorts, they were 1% high and 2% for 50 bond lengths, and 1% high and 13% for 53 coordination numbers. No formation energy or thermal conductivity was compared.", "properties": {"density": {"bar": "met", "least_change_taken_as_resolved": "12%"}, "Young's modulus": {"bar": "missed, with an error in a change of 21% (23% among films), against a bar of 11% and 64% for predicting no change", "least_change_taken_as_resolved": "26%"}, "refractive index": {"bar": "missed, with an error in a change of 4.1% among films, against a bar of 3.5% and 19% for predicting no change", "least_change_taken_as_resolved": "7%"}, "dielectric constant κ": {"bar": "missed, with an error in a change of 37% (45% among films), against a bar of 15% and 90% for predicting no change", "least_change_taken_as_resolved": "57%"}, "mean bond length": {"bar": "missed, with an error in a change of 2.7% among films, against a bar of 2% and 22% for predicting no change", "least_change_taken_as_resolved": "4%"}, "mean coordination number": {"bar": "missed, with an error in a change of 13% (15% among films), against a bar of 10% and 69% for predicting no change", "least_change_taken_as_resolved": "17%"}}}, "atoms_in_the_cell": {"Ga": 5, "In": 15, "O": 64, "Sn": 17}, "density_g_per_cm3": 6.528, "youngs_modulus_gpa": 114.13, "mean_coordination": 5.919, "mean_bond_length_angstrom": 2.108, "formation_energy_ev_per_atom": -1.788, "bulk_modulus_gpa": 99.635, "shear_modulus_gpa": 43.591, "failures": [], "structure_from_the_learned_potential": {"cubic_cell_side_angstrom": 10.954, "positions_angstrom": {"Ga": [[10.712, 3.803, 4.274], [9.927, 8.146, 6.973], [10.188, 2.762, 6.806], [2.181, 8.94, 3.266], [3.836, 10.251, 8.723]], "In": [[4.125, 0.51, 2.237], [2.312, 4.062, 7.069], [5.867, 5.52, 3.641], [3.612, 5.076, 0.926], [7.947, 4.996, 6.563], [10.095, 7.379, 3.831], [1.736, 7.433, 9.002], [4.211, 8.393, 0.352], [7.533, 2.374, 4.38], [9.281, 9.079, 10.396], [8.233, 3.29, 9.566], [0.273, 4.095, 9.543], [0.403, 0.552, 8.275], [6.357, 0.073, 10.546], [5.092, 10.924, 5.671]], "O": [[0.166, 2.144, 5.13], [2.463, 6.658, 0.055], [2.824, 9.502, 1.64], [6.825, 1.097, 6.086], [8.372, 8.649, 3.515], [1.333, 5.477, 8.422], [3.151, 8.466, 4.763], [2.3, 0.58, 9.198], [9.42, 1.27, 7.643], [7.321, 5.904, 2.244], [8.911, 7.962, 8.542], [0.54, 8.871, 7.91], [6.282, 9.861, 4.332], [5.858, 7.152, 5.01], [8.151, 5.003, 10.834], [2.842, 7.676, 7.203], [2.746, 9.168, 9.902], [9.506, 4.148, 8.047], [3.114, 2.673, 5.577], [10.648, 10.71, 9.997], [4.107, 5.264, 6.857], [3.793, 3.561, 8.73], [6.655, 4.189, 5.016], [3.802, 5.75, 4.164], [3.669, 0.243, 4.236], [1.135, 7.489, 2.888], [8.628, 0.869, 3.232], [9.727, 7.036, 1.661], [5.283, 9.207, 9.603], [8.721, 6.936, 5.816], [4.895, 6.785, 1.467], [4.924, 0.789, 9.12], [3.714, 10.108, 6.926], [2.1, 3.342, 10.744], [7.432, 1.899, 0.088], [9.883, 5.302, 3.582], [2.038, 4.523, 2.177], [10.883, 5.091, 0.411], [10.51, 3.105, 2.391], [6.803, 3.699, 8.127], [2.353, 2.127, 3.104], [6.083, 1.415, 2.916], [5.292, 6.544, 9.712], [9.126, 3.507, 5.464], [5.648, 10.061, 1.404], [1.205, 10.168, 4.202], [6.621, 6.341, 7.592], [9.971, 2.621, 10.63], [0.807, 2.719, 7.902], [5.491, 4.36, 0.115], [7.412, 7.93, 10.7], [2.58, 0.939, 0.732], [1.331, 0.129, 6.535], [4.821, 1.754, 0.587], [4.739, 3.933, 2.623], [0.209, 0.731, 1.443], [0.37, 8.444, 10.899], [8.984, 9.621, 6.154], [8.405, 10.499, 0.929], [8.006, 3.304, 2.23], [0.213, 7.889, 5.568], [1.315, 4.6, 5.079], [6.524, 9.229, 7.012], [7.779, 10.335, 9.16]], "Sn": [[2.932, 3.971, 3.955], [6.158, 2.92, 1.469], [7.365, 10.291, 2.697], [1.372, 10.357, 0.129], [5.286, 4.93, 8.455], [3.51, 2.007, 9.982], [1.267, 2.551, 1.468], [1.856, 1.082, 4.839], [6.795, 8.035, 8.725], [1.748, 9.145, 6.172], [9.267, 1.521, 1.345], [0.701, 6.803, 1.091], [9.174, 5.008, 1.703], [7.396, 8.425, 5.288], [6.578, 6.198, 0.396], [4.002, 6.935, 5.757], [7.956, 10.903, 7.267]]}}, "structure_relaxed_by_dft": {"cubic_cell_side_angstrom": 10.916, "positions_angstrom": {"Ga": [[10.672, 3.792, 4.256], [9.894, 8.125, 6.952], [10.155, 2.756, 6.785], [2.167, 8.913, 3.253], [3.826, 10.21, 8.671]], "In": [[4.096, 0.487, 2.204], [2.318, 4.033, 7.032], [5.832, 5.521, 3.611], [3.588, 5.024, 0.884], [7.919, 4.992, 6.536], [10.055, 7.384, 3.813], [1.718, 7.412, 8.981], [4.192, 8.334, 0.347], [7.509, 2.388, 4.361], [9.261, 9.003, 10.404], [8.222, 3.248, 9.529], [0.277, 4.09, 9.494], [0.393, 0.525, 8.251], [6.334, 0.064, 10.505], [5.048, 0.077, 5.643]], "O": [[0.147, 2.125, 5.118], [2.473, 6.631, 0.048], [2.809, 9.465, 1.62], [6.807, 1.139, 6.074], [8.321, 8.625, 3.493], [1.334, 5.467, 8.374], [3.134, 8.424, 4.744], [2.306, 0.588, 9.122], [9.364, 1.288, 7.658], [7.305, 5.894, 2.237], [8.898, 7.913, 8.534], [0.537, 8.868, 7.898], [6.24, 9.863, 4.342], [5.843, 7.137, 4.996], [8.126, 4.966, 10.792], [2.861, 7.665, 7.215], [2.732, 9.146, 9.868], [9.479, 4.149, 8.026], [3.127, 2.631, 5.545], [10.599, 10.66, 9.986], [4.098, 5.247, 6.834], [3.783, 3.551, 8.689], [6.614, 4.192, 4.997], [3.779, 5.738, 4.164], [3.625, 0.213, 4.189], [1.139, 7.442, 2.893], [8.604, 0.861, 3.237], [9.69, 7.031, 1.626], [5.264, 9.171, 9.568], [8.686, 6.928, 5.795], [4.873, 6.737, 1.486], [4.937, 0.797, 9.043], [3.715, 10.07, 6.869], [2.131, 3.362, 10.706], [7.424, 1.883, 0.096], [9.865, 5.309, 3.566], [2.007, 4.538, 2.171], [10.848, 5.049, 0.409], [10.456, 3.086, 2.391], [6.784, 3.675, 8.098], [2.316, 2.133, 3.076], [6.049, 1.394, 2.911], [5.236, 6.516, 9.692], [9.087, 3.513, 5.443], [5.62, 10.003, 1.402], [1.149, 10.131, 4.158], [6.603, 6.327, 7.586], [9.979, 2.586, 10.61], [0.817, 2.704, 7.883], [5.486, 4.328, 0.099], [7.378, 7.899, 10.676], [2.562, 0.946, 0.697], [1.32, 0.129, 6.501], [4.814, 1.73, 0.56], [4.705, 3.906, 2.604], [0.221, 0.703, 1.474], [0.39, 8.389, 10.873], [8.957, 9.616, 6.135], [8.377, 10.444, 0.94], [7.963, 3.301, 2.247], [0.232, 7.851, 5.558], [1.318, 4.566, 5.072], [6.501, 9.212, 7.001], [7.766, 10.282, 9.14]], "Sn": [[2.929, 3.955, 3.931], [6.136, 2.899, 1.464], [7.317, 10.266, 2.699], [1.364, 10.306, 0.143], [5.274, 4.908, 8.429], [3.51, 1.994, 9.916], [1.242, 2.558, 1.434], [1.822, 1.065, 4.793], [6.787, 8.028, 8.699], [1.754, 9.112, 6.159], [9.247, 1.478, 1.344], [0.718, 6.744, 1.106], [9.139, 4.994, 1.7], [7.359, 8.419, 5.274], [6.554, 6.168, 0.394], [4.0, 6.924, 5.754], [7.913, 10.88, 7.254]]}}, "run_times": ["melt and quench on the learned potential PET-MAD-S 1.6 (with VASP's single points, to correct its pressure), 6 runs (101 atoms): 3,614 to 9,589 s each on 16 vCPUs (AMD EPYC).", "r²SCAN+rVV10 relaxation in VASP, 6 runs (101 atoms): 1,041 to 4,770 s each on 16 vCPUs (AMD EPYC, Intel Xeon).", "r²SCAN response to a field in VASP, 4 runs (101 atoms): 2,178 to 4,251 s each on 16 vCPUs (AMD EPYC).", "r²SCAN+rVV10 force constants in VASP, 4 runs (101 atoms): 1,299 to 2,459 s each on 16 vCPUs (AMD EPYC).", "r²SCAN+rVV10 elastic constants in VASP, 6 runs (101 atoms): 2,325 to 4,381 s each on 16 vCPUs (AMD EPYC, Intel Xeon).", "HSE06 levels in VASP, 4 runs (101 atoms): 315 to 467 s each on 16 vCPUs (AMD EPYC).", "r²SCAN optical spectrum in VASP, 4 runs (101 atoms): 1,281 to 2,257 s each on 16 vCPUs (AMD EPYC, Intel Xeon)."]}